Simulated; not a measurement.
{"formula": "V2WAl", "space_group": "Ama2", "property": "electric field gradients and quadrupole couplings", "method": {"name": "r²SCAN", "program": "dft", "known_error": "In our tests on 74 crystals, none a known magnet or with a U, 83 quadrupole couplings lay typically 10% from the measured ones, but small ones can be far off, and in four salts with nearly degenerate d orbitals Fe's Mössbauer splittings were mostly 1.6 to 3 times too large."}, "notes": ["The gradients are for atoms at rest. Vzz is the tensor's principal value of largest size. A coupling is the size of eQVzz/h, for the isotope's tabulated quadrupole moment Q (Stone, IAEA, INDC(NDS)-0833, 2021). A site's number counts its element's sites in the structure's order.", "Spin–orbit coupling is left out, which can move the gradients at and beside W. In our tests it moved some heavy elements' by next to nothing, and Bi's in Bi₂Se₃ by over half.", "We haven't compared a gradient at W with measurement, so the known error doesn't cover it.", "The gradients are those of the magnetic state, whose order, uneven filling of the orbitals or slight distortion can give a site a gradient or an asymmetry that the structure's symmetry forbids. Where it makes a site's atoms differ, the largest is given. An NQR line leaves out the hyperfine field of that order, which would split it."], "caution": "Some of these results are doubtful; see the notes after them.", "structure": {"cell": {"a": 4.807, "b": 6.825, "c": 6.95}, "sites": [["V", "4a", 0, 0, 0], ["V", "4b", 0.25, 0.1327, 0.3894], ["W", "4b", 0.25, 0.374, 0.1315], ["Al", "4b", 0.25, 0.257, 0.7573]], "relaxed_in": "r²SCAN", "starting_structure": "a calculated one from the Open Quantum Materials Database"}, "values": {"sites": {"V1": {"Vzz_1e21_V_per_m2": 3.37, "asymmetry": 0.57, "isotope": "51V", "quadrupole_coupling_size_MHz": 4.24, "highest_NQR_line_MHz": 0.878}, "V2": {"Vzz_1e21_V_per_m2": -0.6, "asymmetry": 0.3, "isotope": "51V", "quadrupole_coupling_size_MHz": 0.754, "highest_NQR_line_MHz": 0.16}, "W": {"Vzz_1e21_V_per_m2": 29.3, "asymmetry": 0.13}, "Al": {"Vzz_1e21_V_per_m2": 0.55, "asymmetry": 0.32, "Vzz_axis": "at 80° to its shortest bond (to V)", "isotope": "27Al", "quadrupole_coupling_size_MHz": 1.94, "highest_NQR_line_MHz": 0.572}}}, "ground_state": {"method": "r²SCAN", "program": "dft", "energy_above_hull_meV_per_atom": 71, "magnetic_order": "ferromagnetic"}, "notes_on_the_results": {"notes": ["By Löwdin's projections, Al's p orbital along the axis of Vzz holds 0.90 electrons, and the two across it 0.91 each on average. These counts move charge from anions to cations, so they compare only between sites with like neighbours, and to about 0.03 electron. In our tests an imbalance of under 0.2 electron followed the gradient poorly.", "At V1, V2 and W, a coarser mesh of k-points may change the gradient by up to a quarter, or by 0.04 × 10²¹ V/m² where it is small.", "The remaining notes are on the crystal's structure and ground state.", "DFT often gives a metal weak moments that the real one lacks, so this one's may not be real."]}, "run_times": {"this_property": ["r²SCAN single point with electric field gradients, 2 runs (8 atoms, spin-polarised): 79 s (1,600 k-points) and 2.8 min (3,564 k-points) on 16 vCPUs (AMD EPYC).", "r²SCAN single point (8 atoms, 800 k-points, spin-polarised): 56 s on 16 vCPUs (AMD EPYC).", "Together these used 81 vCPU-minutes."]}}